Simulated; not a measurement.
{"material": "amorphous SiO₂/largely crystalline HfO₂ with an oxide layer of 50% Be and 50% Ra", "family": "dipole layers between amorphous silica and largely crystalline hafnia", "design": {"dopant": "Ra", "codopant": "Be", "share": 50}, "added_cations_1e14_per_cm2": {"Be": 3.63, "Ra": 3.63}, "method": "Learned potentials made this structure. NEP89 quenched the two films, and PET-MAD relaxed them, and then, with every mass set to 25 u, melted the middle of the stack at 5000 K, held it at 3200 K for 4.5 ps, cooled it to 1400 K in 9 ps and then to 100 K, and relaxed it. r²SCAN at 500 eV (PAW, Γ point, dipole correction) then relaxed it for up to 12 steps, towards 0.12 eV/Å. Atoms tagged 0 stayed where the potentials put them, and those tagged 2 moved as one body. The undoped stacks' and crystalline oxides' values were calculated beforehand in the DFT code, with the same PAW files. A threshold shift is the vacuum step of a blank, which is the same stack with a layer of HfO₂, less this stack's.", "check_against_measurements": "This method missed its check: for six elements, differences between mean shifts were 0.32 V off, where 0.25 was allowed and predicting no change gives 0.44. That supports a large change's direction, and not its size. The other quantities are unchecked. No measured shift was compared for Be. No measured shift was compared for Ra.", "limits": "There is no silicon channel, gate metal or fixed charge, and the layer was put at the interface by hand. The potentials have no explicit long-range electrostatics. PET-MAD's energies favour large dipoles more than r²SCAN's do, so it probably exaggerates differences between layers. The slab's free faces can set its gap. The melt's height is fixed by an assumed volume for each oxide, which the added thickness mostly repeats.", "note": "This is one small glass. Its step scatters from glass to glass by 0.6 to 1.2 V, depending on the layer, so only the mean of many is a prediction. A state's shares are as the DFT code divides it among the atoms, and another division would give other shares.", "zero_of_the_shifts": "The blank only adds HfO₂ to HfO₂, which should shift nothing, yet its vacuum step lies 0.26 ± 0.05 V from that of the stack with no layer, for an unknown cause. So the zero of these shifts is unsure by about that much, and those from the blank were mostly more negative than the measured ones.", "threshold_shift_of_all_cells_V": {"mean": -0.628, "standard_error": 0.077, "cells": 128, "mean_from_the_stack_with_no_layer": -0.363}, "r2SCAN": {"vacuum_step_hafnia_less_silica_eV": -1.245, "slab_gap_eV": 4.344, "highest_filled_state_shares": {"Si": 0.0, "O": 0.94, "Hf": 0.05, "Ra": 0.0, "Be": 0.0}, "lowest_empty_state_shares": {"Si": 0.0, "O": 0.41, "Hf": 0.58, "Ra": 0.01, "Be": 0.0}, "threshold_shift_V": -0.148, "largest_force_left_eV_per_angstrom": 0.051, "dopants": {"Be": {"effective_coordination_number": 3.32, "oxygen_bond_angstrom": 1.585, "share_of_its_oxygens_on_Si": 0.42, "share_of_its_oxygens_on_Hf": 0.67}, "Ra": {"effective_coordination_number": 6.38, "oxygen_bond_angstrom": 2.842, "share_of_its_oxygens_on_Si": 0.26, "share_of_its_oxygens_on_Hf": 0.74}}, "Si_O_Si_bridges": 45, "oxygens_on_one_Si": 6, "O_O_bonds": 0}, "structure_from_the_learned_potentials": {"cell_angstrom": [10.5, 10.5, 29.0], "elements": "Si O O O O O O O O O Si Si O Si O O O O O Si O O Si Si Si O O Si O O O O O Si Si Si Si O O O Si O Si O O Si O Si O O O O O O O Si Si O O Si O Si Si O O Si O O O O O Si Hf Hf O Hf Hf O O O Hf O Hf O O O O O O O O O O O Hf Hf O O O O O O O O O O O Hf O O O Hf O Hf Hf O Hf O O Hf O Hf Hf O O Hf O O Hf O O Hf Hf O Hf O O O Hf O Hf O O Hf O Ra O Ra O O Be Ra O Ra Be O O Be Be O", "tags": "0100100000001111101000011001101000111101010101101010101100100110000111101112121222122222222111221122211212211212121112121222111221112121111212211111111111111111", "positions_angstrom": [[1.001, 0.464, 6.368], [0.808, 8.987, 9.934], [0.733, 9.462, 5.742], [10.414, 1.648, 6.027], [3.017, 8.738, 12.222], [9.079, 9.995, 8.706], [3.467, 5.588, 7.58], [7.79, 6.24, 5.38], [2.524, 7.428, 5.755], [0.857, 7.606, 7.693], [3.625, 1.691, 6.832], [9.263, 5.832, 5.963], [9.03, 1.787, 12.534], [4.358, 9.658, 12.043], [6.341, 1.978, 12.449], [7.837, 4.136, 12.216], [7.69, 8.265, 13.293], [1.061, 4.887, 7.93], [0.398, 0.393, 13.443], [0.24, 6.236, 8.323], [2.949, 3.075, 7.319], [9.174, 3.035, 8.06], [0.988, 7.881, 6.091], [7.223, 5.117, 11.075], [4.419, 5.55, 10.37], [4.939, 6.402, 5.432], [7.831, 2.153, 6.002], [0.154, 1.351, 12.173], [10.417, 6.466, 9.857], [4.55, 7.909, 7.512], [4.8, 1.87, 10.307], [6.599, 3.22, 8.06], [0.977, 0.293, 7.974], [2.572, 4.368, 8.193], [7.764, 2.54, 11.879], [0.107, 10.325, 9.296], [0.304, 7.722, 10.789], [7.428, 9.126, 10.607], [10.41, 6.859, 5.37], [5.346, 9.023, 13.12], [3.802, 6.824, 6.547], [7.836, 2.341, 10.276], [9.294, 2.764, 6.436], [7.993, 4.843, 9.684], [5.089, 1.95, 6.164], [7.974, 8.087, 11.738], [3.236, 4.575, 9.719], [7.906, 3.385, 9.037], [5.668, 4.648, 10.914], [3.947, 0.714, 8.065], [4.044, 0.692, 12.549], [9.305, 6.053, 7.587], [0.074, 0.831, 10.59], [6.349, 5.993, 7.542], [3.905, 3.281, 12.52], [4.765, 2.026, 11.933], [7.565, 9.588, 9.036], [6.233, 4.165, 5.605], [1.292, 6.961, 11.785], [6.339, 5.727, 5.935], [6.504, 0.295, 8.81], [4.957, 0.54, 9.358], [2.702, 7.173, 12.46], [2.498, 0.951, 5.92], [7.126, 8.416, 8.017], [6.422, 2.822, 6.473], [9.533, 4.225, 5.71], [9.575, 8.206, 11.678], [5.19, 6.812, 9.654], [3.771, 6.11, 11.793], [4.637, 9.808, 10.417], [5.906, 7.376, 8.247], [1.992, 2.883, 19.55], [8.714, 3.26, 19.437], [5.165, 3.804, 17.67], [8.85, 7.088, 23.201], [5.567, 8.174, 19.489], [1.846, 8.342, 21.616], [9.001, 1.702, 18.185], [1.849, 0.368, 21.811], [3.598, 9.754, 22.1], [5.348, 8.342, 21.619], [0.365, 5.432, 17.926], [0.102, 5.938, 23.624], [3.598, 3.131, 23.572], [8.849, 5.616, 21.815], [0.099, 8.378, 23.573], [5.347, 3.092, 21.615], [7.094, 3.13, 23.571], [7.098, 8.38, 23.576], [3.6, 0.691, 23.625], [6.478, 8.375, 15.562], [3.682, 1.026, 16.296], [10.257, 7.242, 18.664], [3.599, 4.503, 22.1], [0.099, 9.753, 22.103], [1.92, 3.976, 17.828], [7.014, 4.326, 19.938], [0.099, 3.13, 23.57], [7.098, 0.691, 23.63], [1.849, 3.093, 21.615], [7.156, 1.872, 19.868], [0.165, 4.021, 19.887], [3.599, 5.94, 23.628], [7.129, 9.664, 19.955], [8.848, 8.342, 21.619], [5.35, 0.367, 21.811], [3.494, 0.33, 18.399], [5.624, 6.422, 14.067], [5.348, 5.617, 21.812], [1.734, 1.338, 18.344], [7.098, 9.753, 22.105], [2.129, 6.447, 18.756], [1.85, 7.088, 23.198], [5.417, 2.923, 19.595], [5.468, 3.604, 14.919], [7.348, 0.608, 18.308], [8.848, 0.366, 21.816], [4.839, 6.765, 18.286], [5.349, 1.838, 23.199], [2.262, 9.268, 17.741], [8.848, 1.838, 23.2], [5.348, 7.088, 23.201], [7.097, 5.941, 23.625], [3.646, 4.27, 19.882], [5.306, 2.19, 16.298], [3.656, 1.716, 19.92], [0.099, 0.691, 23.626], [1.85, 1.84, 23.198], [3.538, 5.461, 15.944], [0.067, 9.458, 19.972], [1.654, 8.324, 19.36], [7.097, 4.504, 22.1], [3.601, 9.305, 19.907], [0.1, 4.504, 22.099], [6.946, 1.109, 16.263], [9.07, 4.532, 17.841], [7.395, 6.648, 11.372], [8.8, 8.404, 19.416], [1.851, 5.618, 21.808], [3.613, 5.264, 17.97], [3.595, 8.381, 23.57], [8.848, 3.092, 21.616], [4.338, 4.957, 14.049], [5.379, 1.353, 18.235], [7.091, 5.805, 16.603], [0.762, 5.691, 16.041], [1.281, 2.1, 15.711], [2.269, 4.188, 14.147], [1.152, 2.606, 12.252], [6.69, 8.983, 16.894], [3.704, 8.627, 15.569], [7.275, 7.147, 19.265], [8.557, 10.25, 14.578], [6.258, 7.926, 13.957], [2.65, 6.716, 14.0], [5.503, 9.375, 17.842], [1.982, 5.517, 15.089], [2.312, 3.355, 12.826], [8.141, 9.28, 17.575]]}, "structure_after_r2SCAN": {"cell_angstrom": [10.5, 10.5, 29.0], "elements": "Si O O O O O O O O O Si Si O Si O O O O O Si O O Si Si Si O O Si O O O O O Si Si Si Si O O O Si O Si O O Si O Si O O O O O O O Si Si O O Si O Si Si O O Si O O O O O Si Hf Hf O Hf Hf O O O Hf O Hf O O O O O O O O O O O Hf Hf O O O O O O O O O O O Hf O O O Hf O Hf Hf O Hf O O Hf O Hf Hf O O Hf O O Hf O O Hf Hf O Hf O O O Hf O Hf O O Hf O Ra O Ra O O Be Ra O Ra Be O O Be Be O", "tags": "0100100000001111101000011001101000111101010101101010101100100110000111101112121222122222222111221122211212211212121112121222111221112121111212211111111111111111", "positions_angstrom": [[1.001, 0.464, 6.368], [0.848, 9.012, 9.888], [0.733, 9.462, 5.742], [10.414, 1.648, 6.027], [3.036, 8.804, 12.145], [9.079, 9.995, 8.706], [3.467, 5.588, 7.58], [7.79, 6.24, 5.38], [2.524, 7.428, 5.755], [0.857, 7.606, 7.693], [3.625, 1.691, 6.832], [9.263, 5.832, 5.963], [9.072, 1.798, 12.513], [4.38, 9.712, 11.99], [6.358, 2.006, 12.407], [7.879, 4.148, 12.204], [7.742, 8.329, 13.238], [1.061, 4.887, 7.93], [0.53, 0.445, 13.359], [0.24, 6.236, 8.323], [2.949, 3.075, 7.319], [9.174, 3.035, 8.06], [0.988, 7.881, 6.091], [7.262, 5.138, 11.075], [4.438, 5.562, 10.358], [4.939, 6.402, 5.432], [7.831, 2.153, 6.002], [0.213, 1.416, 12.131], [10.403, 6.496, 9.844], [4.55, 7.909, 7.512], [4.835, 1.915, 10.251], [6.599, 3.22, 8.06], [0.977, 0.293, 7.974], [2.572, 4.368, 8.193], [7.799, 2.547, 11.874], [0.109, 10.342, 9.292], [0.317, 7.767, 10.75], [7.398, 9.134, 10.587], [10.41, 6.859, 5.37], [5.39, 9.094, 13.04], [3.802, 6.824, 6.547], [7.859, 2.342, 10.267], [9.294, 2.764, 6.436], [7.991, 4.846, 9.666], [5.089, 1.95, 6.164], [8.006, 8.124, 11.702], [3.26, 4.577, 9.708], [7.906, 3.385, 9.037], [5.693, 4.693, 10.937], [3.947, 0.714, 8.065], [4.054, 0.744, 12.471], [9.305, 6.053, 7.587], [0.104, 0.878, 10.549], [6.349, 5.993, 7.542], [3.925, 3.33, 12.431], [4.789, 2.072, 11.88], [7.565, 9.588, 9.036], [6.233, 4.165, 5.605], [1.3, 7.006, 11.739], [6.339, 5.727, 5.935], [6.504, 0.295, 8.81], [4.97, 0.564, 9.34], [2.712, 7.254, 12.393], [2.498, 0.951, 5.92], [7.126, 8.416, 8.017], [6.422, 2.822, 6.473], [9.533, 4.225, 5.71], [9.596, 8.313, 11.602], [5.21, 6.822, 9.65], [3.767, 6.161, 11.743], [4.639, 9.83, 10.365], [5.906, 7.376, 8.247], [2.113, 3.114, 19.343], [8.842, 3.495, 19.208], [5.261, 4.001, 17.47], [8.984, 7.316, 22.981], [5.689, 8.406, 19.258], [1.98, 8.57, 21.396], [9.138, 1.944, 17.944], [1.983, 0.596, 21.591], [3.732, 9.983, 21.88], [5.482, 8.571, 21.398], [0.48, 5.657, 17.739], [0.236, 6.166, 23.404], [3.732, 3.36, 23.351], [8.983, 5.844, 21.595], [0.233, 8.606, 23.353], [5.481, 3.32, 21.395], [7.229, 3.358, 23.351], [7.232, 8.609, 23.356], [3.734, 0.92, 23.405], [6.59, 8.448, 15.454], [3.742, 1.239, 16.135], [10.397, 7.498, 18.429], [3.733, 4.731, 21.88], [0.233, 9.981, 21.883], [2.035, 4.185, 17.628], [7.139, 4.551, 19.724], [0.233, 3.358, 23.349], [7.232, 0.919, 23.41], [1.983, 3.321, 21.395], [7.289, 2.106, 19.629], [0.29, 4.258, 19.688], [3.733, 6.169, 23.407], [7.273, 9.905, 19.746], [8.982, 8.571, 21.398], [5.485, 0.595, 21.591], [3.57, 0.562, 18.174], [5.667, 6.551, 13.929], [5.482, 5.845, 21.592], [1.804, 1.542, 18.203], [7.232, 9.981, 21.885], [2.24, 6.657, 18.568], [1.984, 7.316, 22.978], [5.544, 3.135, 19.374], [5.573, 3.78, 14.747], [7.468, 0.837, 18.065], [8.982, 0.594, 21.596], [4.928, 7.015, 18.064], [5.483, 2.066, 22.978], [2.349, 9.481, 17.547], [8.982, 2.067, 22.98], [5.482, 7.316, 22.981], [7.231, 6.17, 23.405], [3.776, 4.503, 19.69], [5.385, 2.358, 16.104], [3.78, 1.955, 19.696], [0.233, 0.919, 23.405], [1.984, 2.068, 22.978], [3.646, 5.637, 15.793], [0.188, 9.688, 19.767], [1.765, 8.536, 19.147], [7.231, 4.732, 21.88], [3.727, 9.539, 19.696], [0.234, 4.732, 21.879], [7.056, 1.332, 16.044], [9.187, 4.764, 17.646], [7.489, 6.663, 11.337], [8.926, 8.641, 19.177], [1.985, 5.846, 21.588], [3.735, 5.48, 17.786], [3.729, 8.61, 23.35], [8.982, 3.32, 21.396], [4.39, 5.094, 13.906], [5.495, 1.558, 18.04], [7.121, 5.877, 16.351], [0.842, 5.885, 15.867], [1.162, 2.31, 15.676], [2.324, 4.308, 14.054], [1.161, 2.711, 12.184], [6.842, 9.125, 16.729], [3.85, 8.7, 15.46], [7.398, 7.398, 19.021], [8.77, 10.245, 14.542], [6.325, 8.036, 13.88], [2.673, 6.84, 13.926], [5.674, 9.61, 17.641], [2.058, 5.655, 14.933], [2.342, 3.441, 12.768], [8.301, 9.519, 17.349]]}, "run_times": ["melt and quench of 2 cells with the learned potential PET-MAD, 64 runs (160 atoms): 2,158 to 6,108 s each on 4 vCPUs (AMD EPYC, Intel Xeon).", "r²SCAN relaxation, 128 runs (160 atoms): 242 to 1,417 s each on 16 vCPUs (AMD EPYC, Intel Xeon).", "HSE06 single point, 4 runs (160 atoms): 644 to 973 s each on 16 vCPUs (AMD EPYC, Intel Xeon)."]}